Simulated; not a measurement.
{"series": "The ions of Cu(NCMe)X, in the gas", "what_changes": "the ligand X", "about": "These values are gathered from the members' own records, and the series may have further members that aren't given here. A pair of members is compared in the methods that have both. The methods disagree on it if two put it in opposite orders, each by more than any stated margin, and it's otherwise too close to tell if one is within that margin. Signs are counted likewise. A percentage is null where the mean size is within the margin. Agreement between methods doesn't show that they're right.", "quantities": [{"quantity": "the vertical ionisation energy, in eV", "methods_and_checks": ["Single points in PySCF, in a triple-zeta basis with diffuse functions (quadruple zeta for CCSD(T)), on ωB97X-D3(BJ) structures, with a shared spin–orbit shift and, unless the value is vertical, zero-point energy. A member may never have been made. The check that follows covers only the members that are marked as within it. On 24 measured vertical ionisation energies of transition metals' compounds (d⁰ and d¹⁰ halides and oxides, metallocenes and two carbonyls), ωB97M-V is off by a mean of 0.22 eV (2.3%), which passes the limit of 5% that was set beforehand, as do its trends."], "members": [{"member": "CuCp(NCMe) (X = Cp)", "ωB97M-V": 6.76, "PBE0-D3(BJ)": 6.71, "r²SCAN-D4": 6.68, "B2GP-PLYP-D3(BJ)": 6.82}, {"member": "CuCl(NCMe) (X = Cl)", "note": "The double hybrid lies 0.80 eV outside the other functionals' range for this value. Either side may be wrong, as where one determinant describes a species badly. In B2GP-PLYP-D3(BJ), CuCl(NCMe)⁺ at the neutral's structure slid away from the electronic state that it started in.", "ωB97M-V": 8.77, "PBE0-D3(BJ)": 8.65, "r²SCAN-D4": 8.58, "B2GP-PLYP-D3(BJ)": 9.58, "CCSD(T)": 9.09}, {"member": "Cu(acac)(NCMe) (X = acac, acetylacetonato)", "note": "The double hybrid lies 0.85 eV outside the other functionals' range for this value. Either side may be wrong, as where one determinant describes a species badly.", "ωB97M-V": 6.95, "PBE0-D3(BJ)": 6.75, "r²SCAN-D4": 6.61, "B2GP-PLYP-D3(BJ)": 7.8}, {"member": "Cu(nacnac)(NCMe) (X = nacnac, N,N'-dimethyl-2,4-pentanediiminato)", "note": "Cu(nacnac)(NCMe) has 1 further Cu–C contact at a bonding distance (1.99 Å). In the reference determinant of B2GP-PLYP-D3(BJ), Cu(nacnac)(NCMe)⁺ at the neutral's structure is a mixture of spins (⟨S²⟩ is 0.94, against 0.75 for a pure doublet), which makes B2GP-PLYP-D3(BJ) less sure.", "ωB97M-V": 6.51, "PBE0-D3(BJ)": 6.45, "r²SCAN-D4": 6.41, "B2GP-PLYP-D3(BJ)": 6.73}], "agreement": {"margin": 0.05, "all methods": {"on_each_member's_sign": {"agree": 4, "disagree": 0}, "on_each_pair's_order": {"agree": 5, "disagree": 1}}, "PBE0-D3(BJ) against ωB97M-V": {"on_each_member's_sign": {"agree": 4, "disagree": 0}, "on_each_pair's_order": {"agree": 5, "disagree": 0, "too_close_to_tell": 1}, "mean_difference": -0.107, "mean_absolute_difference_as_percent_of_the_mean_size": 1.5, "mean_absolute_difference_in_changes_between_members_as_percent_of_their_mean_size": 7.3}, "r²SCAN-D4 against ωB97M-V": {"on_each_member's_sign": {"agree": 4, "disagree": 0}, "on_each_pair's_order": {"agree": 5, "disagree": 1}, "mean_difference": -0.177, "mean_absolute_difference_as_percent_of_the_mean_size": 2.4, "mean_absolute_difference_in_changes_between_members_as_percent_of_their_mean_size": 12.5}, "B2GP-PLYP-D3(BJ) against ωB97M-V": {"on_each_member's_sign": {"agree": 4, "disagree": 0}, "on_each_pair's_order": {"agree": 6, "disagree": 0}, "mean_difference": 0.485, "mean_absolute_difference_as_percent_of_the_mean_size": 6.7, "mean_absolute_difference_in_changes_between_members_as_percent_of_their_mean_size": 42.5}}}, {"quantity": "the adiabatic ionisation energy, in eV", "methods_and_checks": ["Single points in PySCF, in a triple-zeta basis with diffuse functions (quadruple zeta for CCSD(T)), on ωB97X-D3(BJ) structures, with a shared spin–orbit shift and, unless the value is vertical, zero-point energy. A member may never have been made. Each ion has the lowest form that any start reached. Other isomers weren't searched for, and may lie lower. The check that follows covers only the members that are marked as within it. On 23 measured adiabatic ionisation energies of transition metals' compounds (small oxides, carbonyls, Cp compounds and three monofluorides), ωB97M-V is off by a mean of 0.22 eV (2.9%), which passes the limit of 5% that was set beforehand, as do its trends."], "members": [{"member": "CuCp(NCMe) (X = Cp)", "ωB97M-V": 6.62, "PBE0-D3(BJ)": 6.59, "r²SCAN-D4": 6.59, "B2GP-PLYP-D3(BJ)": 6.73}, {"member": "CuCl(NCMe) (X = Cl)", "note": "ωB97M-V is 0.40 eV from CCSD(T) for this value, so the main value is unsure. The double hybrid lies 0.86 eV outside the other functionals' range for this value. Either side may be wrong, as where one determinant describes a species badly. Its own record has more doubts.", "ωB97M-V": 8.71, "PBE0-D3(BJ)": 8.59, "r²SCAN-D4": 8.55, "B2GP-PLYP-D3(BJ)": 9.57, "CCSD(T)": 9.11}, {"member": "Cu(acac)(NCMe) (X = acac, acetylacetonato)", "note": "The double hybrid lies 0.72 eV outside the other functionals' range for this value. Either side may be wrong, as where one determinant describes a species badly.", "ωB97M-V": 6.52, "PBE0-D3(BJ)": 6.37, "r²SCAN-D4": 6.31, "B2GP-PLYP-D3(BJ)": 7.24}, {"member": "Cu(nacnac)(NCMe) (X = nacnac, N,N'-dimethyl-2,4-pentanediiminato)", "note": "Cu(nacnac)(NCMe) has 1 further Cu–C contact at a bonding distance (1.99 Å). Cu(nacnac)(NCMe)⁺ has 1 stretched or broken Cu–C bond (3.05 Å). So this value isn't comparable with an intact ion's. In the reference determinant of B2GP-PLYP-D3(BJ), Cu(nacnac)(NCMe)⁺ is a mixture of spins (⟨S²⟩ is 0.92, against 0.75 for a pure doublet), which makes B2GP-PLYP-D3(BJ) less sure.", "ωB97M-V": 5.91, "PBE0-D3(BJ)": 5.94, "r²SCAN-D4": 6.08, "B2GP-PLYP-D3(BJ)": 6.24}], "agreement": {"margin": 0.05, "all methods": {"on_each_member's_sign": {"agree": 4, "disagree": 0}, "on_each_pair's_order": {"agree": 5, "disagree": 1}}, "PBE0-D3(BJ) against ωB97M-V": {"on_each_member's_sign": {"agree": 4, "disagree": 0}, "on_each_pair's_order": {"agree": 6, "disagree": 0}, "mean_difference": -0.0675, "mean_absolute_difference_as_percent_of_the_mean_size": 1.2, "mean_absolute_difference_in_changes_between_members_as_percent_of_their_mean_size": 7.4}, "r²SCAN-D4 against ωB97M-V": {"on_each_member's_sign": {"agree": 4, "disagree": 0}, "on_each_pair's_order": {"agree": 6, "disagree": 0}, "mean_difference": -0.0575, "mean_absolute_difference_as_percent_of_the_mean_size": 2.1, "mean_absolute_difference_in_changes_between_members_as_percent_of_their_mean_size": 14.9}, "B2GP-PLYP-D3(BJ) against ωB97M-V": {"on_each_member's_sign": {"agree": 4, "disagree": 0}, "on_each_pair's_order": {"agree": 5, "disagree": 1}, "mean_difference": 0.505, "mean_absolute_difference_as_percent_of_the_mean_size": 7.3, "mean_absolute_difference_in_changes_between_members_as_percent_of_their_mean_size": 31.1}}}, {"quantity": "the adiabatic electron affinity, in eV", "methods_and_checks": ["Single points in PySCF, in a triple-zeta basis with diffuse functions (quadruple zeta for CCSD(T)), on ωB97X-D3(BJ) structures, with a shared spin–orbit shift and, unless the value is vertical, zero-point energy. A member may never have been made. Each ion has the lowest form that any start reached. Other isomers weren't searched for, and may lie lower. The check that follows covers only the members that are marked as within it. On 36 measured adiabatic electron affinities of transition metals' compounds (mostly oxides and carbonyls, with only two halides), ωB97M-V is off by a mean of 0.20 eV (9.8%), which passes the limit of 12% that was set beforehand, as do its trends."], "members": [{"member": "CuCp(NCMe) (X = Cp)", "note": "CuCp(NCMe)⁻ has 1 stretched or broken Cu–N bond (3.13 Å), 1 stretched or broken C–C bond (3.13 Å) and 2 new Cu–C contacts at a bonding distance (1.97, 2.01 Å). So this value isn't comparable with an intact ion's. That form came from a start with a ligand already split, which anions with most other ligands didn't have. The double hybrid lies 0.69 eV outside the other functionals' range for this value. Either side may be wrong, as where one determinant describes a species badly.", "ωB97M-V": 0.84, "PBE0-D3(BJ)": 0.75, "r²SCAN-D4": 0.94, "B2GP-PLYP-D3(BJ)": 0.05}, {"member": "CuCl(NCMe) (X = Cl)", "note": "CuCl(NCMe)⁻ has 1 stretched or broken Cu–N bond (3.10 Å), 1 stretched or broken C–C bond (3.07 Å) and 2 new Cu–C contacts at a bonding distance (1.94, 2.01 Å). So this value isn't comparable with an intact ion's. That form came from a start with a ligand already split, which anions with most other ligands didn't have. The methods disagree on the form of CuCl(NCMe)⁻: another is lower in B2GP-PLYP-D3(BJ), by up to 0.14 eV. The double hybrid lies 0.68 eV outside the other functionals' range for this value. Either side may be wrong, as where one determinant describes a species badly.", "ωB97M-V": 0.99, "PBE0-D3(BJ)": 0.9, "r²SCAN-D4": 1.16, "B2GP-PLYP-D3(BJ)": 0.23, "CCSD(T)": 0.87}, {"member": "Cu(acac)(NCMe) (X = acac, acetylacetonato)", "note": "Cu(acac)(NCMe)⁻ has 1 stretched or broken Cu–N bond (3.14 Å), 1 stretched or broken C–C bond (3.05 Å) and 2 new Cu–C contacts at a bonding distance (1.98, 1.99 Å). So this value isn't comparable with an intact ion's. That form came from a start with a ligand already split, which anions with most other ligands didn't have. The double hybrid lies 0.70 eV outside the other functionals' range for this value. Either side may be wrong, as where one determinant describes a species badly.", "ωB97M-V": 0.82, "PBE0-D3(BJ)": 0.68, "r²SCAN-D4": 0.85, "B2GP-PLYP-D3(BJ)": -0.02}, {"member": "Cu(nacnac)(NCMe) (X = nacnac, N,N'-dimethyl-2,4-pentanediiminato)", "note": "Cu(nacnac)(NCMe) has 1 further Cu–C contact at a bonding distance (1.99 Å). Cu(nacnac)(NCMe)⁻ has 1 stretched or broken Cu–N bond (3.17 Å), 1 stretched or broken C–C bond (3.01 Å) and 1 new Cu–C contact at a bonding distance (2.02 Å). So this value isn't comparable with an intact ion's. That form came from a start with a ligand already split, which anions with most other ligands didn't have. The double hybrid lies 0.81 eV outside the other functionals' range for this value. Either side may be wrong, as where one determinant describes a species badly.", "ωB97M-V": 0.65, "PBE0-D3(BJ)": 0.43, "r²SCAN-D4": 0.46, "B2GP-PLYP-D3(BJ)": -0.38}], "agreement": {"margin": 0.05, "all methods": {"on_each_member's_sign": {"agree": 1, "disagree": 1, "too_close_to_tell": 2}, "on_each_pair's_order": {"agree": 5, "disagree": 0, "too_close_to_tell": 1}}, "PBE0-D3(BJ) against ωB97M-V": {"on_each_member's_sign": {"agree": 4, "disagree": 0}, "on_each_pair's_order": {"agree": 5, "disagree": 0, "too_close_to_tell": 1}, "mean_difference": -0.135, "mean_absolute_difference_as_percent_of_the_mean_size": 16.4, "mean_absolute_difference_in_changes_between_members_as_percent_of_their_mean_size": 42.3}, "r²SCAN-D4 against ωB97M-V": {"on_each_member's_sign": {"agree": 4, "disagree": 0}, "on_each_pair's_order": {"agree": 5, "disagree": 0, "too_close_to_tell": 1}, "mean_difference": 0.0275, "mean_absolute_difference_as_percent_of_the_mean_size": 14.8, "mean_absolute_difference_in_changes_between_members_as_percent_of_their_mean_size": 110.6}, "B2GP-PLYP-D3(BJ) against ωB97M-V": {"on_each_member's_sign": {"agree": 1, "disagree": 1, "too_close_to_tell": 2}, "on_each_pair's_order": {"agree": 5, "disagree": 0, "too_close_to_tell": 1}, "mean_difference": -0.855, "mean_absolute_difference_as_percent_of_the_mean_size": 103.6, "mean_absolute_difference_in_changes_between_members_as_percent_of_their_mean_size": 82.7}}}, {"quantity": "the peak of the total cross section for ionisation by electrons, in Å²", "methods_and_checks": ["The binary-encounter-Bethe (BEB) model, on PySCF's Hartree–Fock orbitals with its threshold moved to DFT's ionisation energy, or on G₀W₀'s levels from ωB97X-D3(BJ). Both have core potentials beyond Ne. On 1 measured peak cross section of a transition metal's compound, BEB on Hartree–Fock's levels is off by 0.30 Å² (2.0%), but that is too few to judge."], "members": [{"member": "CuCp(NCMe) (X = Cp)", "BEB on Hartree–Fock's levels": 20.4, "BEB on G₀W₀'s levels": 23.7}, {"member": "CuCl(NCMe) (X = Cl)", "BEB on Hartree–Fock's levels": 12.1, "BEB on G₀W₀'s levels": 13.3}, {"member": "Cu(acac)(NCMe) (X = acac, acetylacetonato)", "BEB on Hartree–Fock's levels": 23.3, "BEB on G₀W₀'s levels": 28.0}, {"member": "Cu(nacnac)(NCMe) (X = nacnac, N,N'-dimethyl-2,4-pentanediiminato)", "note": "Cu(nacnac)(NCMe) has 1 further Cu–C contact at a bonding distance (1.99 Å).", "BEB on Hartree–Fock's levels": 28.7, "BEB on G₀W₀'s levels": 34.2}], "agreement": {"BEB on G₀W₀'s levels against BEB on Hartree–Fock's levels": {"on_each_member's_sign": {"agree": 4, "disagree": 0}, "on_each_pair's_order": {"agree": 6, "disagree": 0}, "mean_difference": 3.68, "mean_absolute_difference_as_percent_of_the_mean_size": 17.4, "mean_absolute_difference_in_changes_between_members_as_percent_of_their_mean_size": 27.1}}}, {"quantity": "the mean static electronic polarisability, in Å³", "methods_and_checks": ["ωB97M-V without its VV10 term, in PySCF, with all electrons in x2c-TZVPPall and diffuse functions. The polarisability is the electronic part alone, from the dipole in small static fields. The check that follows covers only the members that are marked as within it. On 16 measured polarisabilities (of hydrides, halides, three metallocenes and OsO4), ωB97M-V is off by a mean of 0.31 Å³ (3.6%), which passes the limit of 6% that was set beforehand, as do its trends."], "members": [{"member": "CuCp(NCMe) (X = Cp)", "ωB97M-V": 17.2}, {"member": "CuCl(NCMe) (X = Cl)", "ωB97M-V": 10.6}, {"member": "Cu(acac)(NCMe) (X = acac, acetylacetonato)", "ωB97M-V": 19.4}, {"member": "Cu(nacnac)(NCMe) (X = nacnac, N,N'-dimethyl-2,4-pentanediiminato)", "note": "Cu(nacnac)(NCMe) has 1 further Cu–C contact at a bonding distance (1.99 Å).", "ωB97M-V": 24.7}]}]}